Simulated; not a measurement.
{"defect": "La in place of Hf", "place": "2.9 Å from the electrode's outer plane at interface 1", "stack": "amorphous HfO₂ between TiN(001) electrodes with 5.2 more O per nm²", "series": ["La in place of the oxide's cation, in a stack of amorphous HfO₂ between TiN(001) electrodes with 5.2 more O per nm², by its depth", "Impurities in place of the oxide's cation at interface 1, in a stack of amorphous HfO₂ between TiN(001) electrodes with 5.2 more O per nm², by the element", "La in place of the oxide's cation at the interface, for amorphous HfO₂ between electrodes, by the electrode"], "model": "The clean cell has 301 atoms and an area of 116 Å², with sides of 10.8 and 10.8 Å. It repeats the electrode and the oxide with no vacuum, so it's a shorted capacitor with two interfaces, whose outer planes of metal are 20.0 Å apart. The electrode is 5 atomic planes of rock-salt TiN(001). It has r²SCAN's lattice. The oxide has 6 O atoms beyond its formula for each interface. So thin a glass lies partly in layers along the electrodes. In r²SCAN this glass's bands lie about 0.3 eV higher in its middle than near its faces, which a charged defect feels, and which the given edges average out. The learned potential PET-MAD melted the oxide and cooled it over 19 ps to its bulk's density, with springs that kept the electrode whole and the layers from mixing. r²SCAN took the lowest of 3 such stacks, tried 14 local disturbances on it (none of the last round lowered it by over 0.06 eV), and relaxed its atoms and period. It is one model, and a real interface has many structures. A barrier comes from a straight line through the oxide's inner potentials, extended towards the metal, though in a glass they can bend. ", "method": "Plane-wave PAW DFT, with waves that fade out about a cutoff of 510 eV and end at 561, a shifted 2×2×1 k-mesh and 0.2 eV of Gaussian smearing, extrapolated to none. The meta-GGA r²SCAN relaxed all the atoms. The screened hybrid HSE06, the meta-GGA LAK and the GGA PBEsol are single points on its structures. Each functional's last run had a search for lower electronic states, and a free spin unless a note says otherwise. A hybrid gives the oxide the widest gap of these, and is the least suited to the metal. The learned potential PET-MAD relaxed 24 starts at this site. r²SCAN relaxed 4 of the resulting forms. Before r²SCAN's lowest form was chosen, another learned potential relaxed 64 distortions of the best so far, which gave no new form to try. The lattice is the clean stack's. Every formation energy includes r²SCAN's step to a 4×4×1 mesh, which is −0.08 eV. The oxide's band edges are its bulk's in the same functional, lined up by the potential at its inner atoms. A glass's lie in the tails of its bands. The cell is neutral, so any charge on the defect comes from the electrodes, whose Fermi level sets it. Every value is for this cell's 8.6 × 10¹³ defects per cm², with no correction to a lone defect. Inside the oxide that density favours smaller charges, lowers a positive defect's levels and raises a negative one's. No value has vibrations or temperature.", "known_errors": "Against 10 measured barriers for electrons, in stacks with stoichiometric interfaces, HSE06 was 1.34 eV off on average (42% of their size), mostly too low. That failed our check, as it did no better between like cases than predicting no change. Against 8 measured barriers for electrons, in stacks with oxidised interfaces, HSE06 was 0.80 eV off on average (25% of their size), mostly too low. That failed our check, as it did no better between like cases than predicting no change. A defect's shift of the barrier had the measured sign in 9 of 9 cases in HSE06, as a median over sites, though 7 of those medians were under 0.1 eV. No formation energy or size of a shift was checked. Where this model's barriers differ from a real gate's, a defect inside the oxide can take another charge there, and its energy differs by about its charge times that. In r²SCAN, doubling the cell's area (at one k-point) lowered the formation energies of charged defects inside the oxide by 0.07 to 0.21 eV in HfO₂ (four cases, averaging 3.5% of their mean size) and by 0.4 to 0.5 eV in SiO₂ (three, 23%). It moved two in amorphous Al₂O₃ by −0.1 and +0.7 eV, the second of which had rebuilt the small cell's glass, and two at an interface by up to 0.06 eV. A harder search, from other random starts, agreed within 0.02 eV in 22 of 23 sampled cases, and lowered one O vacancy in a glass by 1.4 eV (23%). Both used only PET-MAD. Further starts from another learned potential lowered 5 of 50 cases by over 0.1 eV, by a median of 0.4 eV (19%) and up to 4.8, and the method says whether this case had those. No search annealed, so a lower form can still be missed, above all in a glass.", "notes": ["In r²SCAN the bonding also changed over 5 Å from the defect (O152–Hf256, Hf176–O292 and O152–Hf218), which is particular to this model, and the bands' shifts include that dipole. Atoms there moved by up to 1.3 Å, so in another cell the energy could differ by half an eV or more."], "conventions": "A formation energy exchanges atoms with double hcp La and hcp Hf. A solid element has its r²SCAN structure and no spin, and a hybrid's energy for a metal is a doubtful zero. Edges and peaks count from the Fermi level, and the near atoms' places from the defect, with z rising through the oxide from interface 1 to 2. The barrier runs from the Fermi level to the oxide's conduction edge. The bands' shift fades towards a far electrode because the two are shorted. The barrier's shift follows that of the bands back to the nearer interface, and a positive one raises the electrode's effective work function. A peak is one in the density of Kohn–Sham states on the oxide's atoms near the defect, between −5 and +2.8 eV, and isn't a charge transition level. An orbital of both spins that lay wholly on those atoms would count as two states.", "the_site_in_the_clean_stack_in_r²SCAN": [{"atom": "Hf191", "bonds_angstrom": ["O 1.99", "O 2.10", "O 2.13", "O 2.16", "O 2.20", "O 2.28", "O 2.45", "N 2.75"], "bader_charge": 2.7}], "agreement_of_the_functionals": {"formation_energy": "within 0.05 eV of zero in some, with a spread of 0.10 eV", "shift_of_the_barrier": "the same sign in all, with a spread of 0.02 eV, or 13% of its mean size"}, "relaxed_structure": {"r²SCAN": {"bonds_angstrom": {"La302": {"O275": 2.27, "O283": 2.35, "O268": 2.43, "O291": 2.52, "O230": 2.59, "O213": 2.64, "N105": 2.98, "O286": 3.04}}, "new_bonds_between_host_atoms_angstrom": {"O152–Hf256": 2.52, "Hf154–O286": 2.18, "Hf160–O244": 2.81, "Hf160–O252": 2.08, "Hf176–O292": 2.18}, "broken_bonds_angstrom": {"O149–Hf154": 3.66, "O152–Hf218": 3.16, "Hf160–O230": 3.39, "Hf160–O275": 3.57}, "largest_move_of_a_host_atom_angstrom": {"within 5 Å": 1.44, "beyond": 1.27}, "near_atoms_angstrom": {"La302": [0.0, 0.0, 0.0], "O275": [0.26, -1.98, -1.06], "O283": [1.03, 1.73, 1.21], "O268": [0.92, 1.37], "O220": [0.57, -1.06], "O291": [-0.46, 2.27, -0.99], "O230": [-2.4, -0.14, -0.97], "O213": [2.16, -0.63, 1.38], "N105": [-0.21, 0.21, -2.96], "O286": [-1.07, -2.11, 1.91], "Ti109": [0.21, -1.89, -2.77], "Hf280": [-0.35, 2.85], "O196": [0.08, 0.23, 3.39], "Hf266": [0.36, 3.41, 0.51], "Ti130": [1.91, 0.63, -2.89], "Ti110": [-2.34, -0.19], "Ti123": [-0.61, 2.3, -2.77]}}}, "electrons": {"HSE06": {"those_edges_as_the_layer_of_defects_shifts_them_eV": {"valence": -2.73, "conduction": 2.82}, "peaks_that_it_adds_in_that_gap": "none found", "bader_electrons_gained_by_the_electrode": -0.4, "bader_charges": {"La302": 2.22, "O275": -1.1, "O283": -1.32, "O268": -1.3, "O220": -1.27, "O291": -1.25, "O230": -1.26}, "their_changes_from_the_clean_stack": {"O275": 0.14, "O283": 0.03, "O268": 0.04, "O220": 0.05, "O291": 0.06, "O230": 0.11}, "spin_on_the_near_atoms_muB": 0.0, "shift_of_the_oxide's_bands_eV_by_distance_from_that_interface": {"5 Å": 0.03, "8 Å": -0.08, "10 Å": -0.07, "13 Å": -0.02, "16 Å": 0.01}}, "LAK": {"those_edges_as_the_layer_of_defects_shifts_them_eV": {"conduction": 2.48}, "peaks_that_it_adds_in_that_gap": "none found", "bader_electrons_gained_by_the_electrode": -0.4, "bader_charges": {"La302": 2.21, "O275": -1.09, "O283": -1.32, "O268": -1.3, "O220": -1.26, "O291": -1.25, "O230": -1.25}, "their_changes_from_the_clean_stack": {"O275": 0.14, "O283": 0.03, "O268": 0.05, "O220": 0.05, "O291": 0.06, "O230": 0.11}, "spin_on_the_near_atoms_muB": 0.0, "shift_of_the_oxide's_bands_eV_by_distance_from_that_interface": {"5 Å": 0.02, "8 Å": -0.07, "10 Å": -0.06, "13 Å": -0.01, "16 Å": 0.01}}, "r²SCAN": {"those_edges_as_the_layer_of_defects_shifts_them_eV": {"valence": -2.02, "conduction": 2.42}, "peaks_that_it_adds_in_that_gap": "none found", "bader_electrons_gained_by_the_electrode": -0.38, "bader_charges": {"La302": 2.18, "O275": -1.07, "O283": -1.3, "O268": -1.27, "O220": -1.24, "O291": -1.22, "O230": -1.23}, "their_changes_from_the_clean_stack": {"O275": 0.14, "O283": 0.03, "O268": 0.04, "O220": 0.05, "O291": 0.06, "O230": 0.11}, "spin_on_the_near_atoms_muB": 0.0, "shift_of_the_oxide's_bands_eV_by_distance_from_that_interface": {"5 Å": 0.02, "8 Å": -0.07, "10 Å": -0.06, "13 Å": -0.01, "16 Å": 0.01}}, "PBEsol": {"those_edges_as_the_layer_of_defects_shifts_them_eV": {"valence": -1.77, "conduction": 2.12}, "peaks_that_it_adds_in_that_gap": "none found", "bader_electrons_gained_by_the_electrode": -0.37, "bader_charges": {"O275": -1.01, "O283": -1.24, "O268": -1.22, "O220": -1.18, "O291": -1.17, "O230": -1.17}, "their_changes_from_the_clean_stack": {"O275": 0.14, "O283": 0.03, "O268": 0.04, "O220": 0.05, "O291": 0.06, "O230": 0.11}, "spin_on_the_near_atoms_muB": 0.0, "shift_of_the_oxide's_bands_eV_by_distance_from_that_interface": {"5 Å": 0.02, "8 Å": -0.06, "10 Å": -0.06, "13 Å": -0.01, "16 Å": 0.01}}}, "run_times": ["search of the defect's forms with the learned potential PET-MAD (301 atoms): 472 s on 16 vCPUs (AMD EPYC).", "relaxation with r²SCAN, 6 runs (301 atoms): 154 to 965 s each on 16 vCPUs (AMD EPYC, Intel Xeon).", "single point with r²SCAN, 4 runs (301 atoms): 286 to 1,165 s each on 32 vCPUs (AMD EPYC, Intel Xeon).", "relaxations with a learned potential, and not DFT (301 atoms): 14 s on one shared H100.", "single point with HSE06, 2 runs (301 atoms): 251 to 254 s each on one H200.", "single point with LAK, 2 runs (301 atoms): 704 to 1,762 s each on 32 vCPUs (AMD EPYC, Intel Xeon).", "single point with PBEsol, 2 runs (301 atoms): 631 to 1,625 s each on 32 vCPUs (AMD EPYC, Intel Xeon)."]}